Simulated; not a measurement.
{"formula": "Ba3(VO)2(PO4)4", "space_group": "P-1", "property": "point defect", "of": {"defect": "interstitial Ba"}, "method": {"name": "HSE06 supercell at one k-point, with the atoms held where r²SCAN left them after a search in PBEsol, and corrected for its size", "program": "VASP 6.6.1, with our DFT code for the band gap and the permittivities, and pydefect 0.10.1 for the correction"}, "notes": ["Charges from +2 to 0 were calculated, in a supercell of 81 atoms whose images lie 10.8 Å apart. There, at one mean-value k-point, away from Γ, VASP relaxed six defect structures with PBEsol, and then, with r²SCAN, the best at each charge that the defect held. A relaxation stops, often at its first step in the second functional, once it is predicted to gain under 4 meV more in the first or 8 meV in the second, and that gain is counted. One that runs out of steps may have up to 50 meV left. The size correction (after Kumagai and Oba) uses a static permittivity of 8.5 to 15.4 by axis.", "Only its likeliest places were calculated, so a lower one may have been missed.", "The remaining notes are on the crystal's structure and ground state.", "The gap in r²SCAN is typically 20 to 30% too narrow, by our tests."], "caution": "Some of these results are doubtful; see the notes after them.", "values": {"stable_charges": null, "transition_levels": null}, "structure": {"cell": {"a": 4.747, "b": 8.826, "c": 9.494, "alpha": 89.07, "beta": 77.82, "gamma": 79.05}, "sites": [["Ba", "1a", 0, 0, 0], ["Ba", "2i", 0.421, 0.7863, 0.412], ["V", "2i", 0.2522, 0.5998, 0.7682], ["P", "2i", 0.1906, 0.6288, 0.1348], ["P", "2i", 0.2879, 0.1492, 0.2873], ["O", "2i", -0.0031, 0.7548, 0.2378], ["O", "2i", 0.0055, 0.2041, 0.2263], ["O", "2i", 0.0543, 0.4826, 0.1317], ["O", "2i", 0.2042, 0.1006, 0.4431], ["O", "2i", 0.2399, 0.5433, 0.6098], ["O", "2i", 0.2689, 0.6865, 0.9831], ["O", "2i", 0.4417, 0.2886, 0.2932], ["O", "2i", 0.4748, 0.575, 0.1959], ["O", "2i", 0.4717, 0.0162, 0.1895]], "relaxed_in": "r²SCAN", "starting_structure": "a guess, made by putting other elements into another crystal's structure, and relaxing or resizing it with learned potentials"}, "ground_state": {"method": "r²SCAN", "program": "our DFT code", "energy_above_hull_meV_per_atom": 0, "magnetic_order": "none"}, "notes_on_the_results": {"notes": ["VASP then ran HSE06 on three of the defect's structures and on the perfect cell, with the atoms held. Those are the states that were stable in r²SCAN or might become so, and the hybrid hasn't tested any other charge. The valence-band top is the perfect cell's highest level, moved by r²SCAN's step from its k-point to the true top, and the gap of 3.2 eV is HSE06's by our DFT code.", "Its levels in HSE06 aren't settled, since not every run finished soundly.", "Counting from the valence-band top, the study from r²SCAN's energies, in the same gap, has (+2/+1) at 2.25 eV; (+1/0) not settled. Not all of that study's levels are settled.", "These further numbers aren't settled. By HSE06's own states, at +2 and +1, (+2/+1) lies 1.16 eV below the conduction-band bottom."], "on_the_method": {"known_error": "This sort of defect wasn't checked systematically, but donors' levels deeper than 0.1 eV were 0.3 eV from measured ones on average, and anion vacancies' 0.5 eV."}}, "run_times": {"this_property": ["Our DFT code, r²SCAN single point (27 atoms, 36 k-points): 8 s on 16 vCPUs (Intel Xeon).", "Our DFT code, HSE06 single point with band energies (27 atoms, 36 k-points, bands at 3 k-points): 7.8 min on 32 vCPUs (Intel Xeon).", "Our DFT code, r²SCAN single point with band energies (27 atoms, 63 k-points, bands at 4 k-points): 11 s on 16 vCPUs (Intel Xeon).", "Our DFT code, r²SCAN DFPT Γ-point phonons, permittivity and Born charges with their ground state (27 atoms, 48 k-points, further k-points of its own for the field's response): 2.3 min on 16 vCPUs (Intel Xeon).", "pydefect, finite-size charge corrections, 8 runs: 2 to 3 s each on 4 vCPUs, summing to 20 s.", "Its runs, timed or not, include those on the perfect crystal, and the semilocal search for the defect's structures."]}}